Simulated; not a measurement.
{"fragment": "cyclo[C(CCH2)CHCH(O)CHCH]", "formula": "C7H6O", "face": "Ru(10-11)", "about": "Part of a network of reactions for the thermal atomic layer deposition of Ru on itself. The slab was cut from the crystal at rev-vdW-DF2's lattice (a = 2.711, c = 4.276 Å), and is 6.5 Å thick, with its lowest 50% of atoms held. In rev-vdW-DF2 its surface energy is 10% above that of the lowest face that was tried, (0001). In rev-vdW-DF2's tests of this slab with Cl, CO and an adatom, a finer k-mesh than the energies' moved an energy of adsorption by up to 0.02 eV (1.0%), a wider cell (where the site was the same) by 0.008 eV (0.4%), and more held layers by 0.09 eV (4.8%), where the percentages are of those energies' mean size.", "method": "Plane-wave PAW DFT. rev-vdW-DF2 made the structures and vibrations, from starts that learned potentials proposed, and r²SCAN+rVV10, optB88-vdW and RPBE are single points on those structures. optB88-vdW is close kin to rev-vdW-DF2, so their agreement shows little, and RPBE has no dispersion, so it binds large fragments too weakly. A star marks what is adsorbed. Each fragment is alone in its cell on a clean face, where a film that grows is crowded and rough. Energies are electronic, with no zero-point energy unless they say so. The slab is Ru56, with its lowest 28 atoms held, in a cell of 0.93 nm² by 22.5 Å, with a dipole correction. Its k-mesh is 2×2 shifted for structures and 3×3 for energies, which are extrapolated from a Gaussian smearing of 0.2 eV. Each energy had a search for lower electronic states. rev-vdW-DF2's also tested for a magnet, and the other methods have spin only where it found one. Free molecules and solids were relaxed in rev-vdW-DF2 too, in cells and meshes of their own, and each method has one cutoff for them and the slab. Atoms count as bonded within 1.22 times the sum of their covalent radii plus 0.1 Å, and hollows of different stacking aren't told apart. Wavenumbers are with the slab held still, so by the reduced mass the stretch of a bond to one of its atoms is too low, by up to about half where that atom is much the lighter.", "search": "The learned potential PET-MAD relaxed 112 starts, which were made by docking it at random sites. It then tried 96 changes to the lowest. Another learned potential relaxed 144 more starts. DFT relaxed 5 of the proposed structures.", "known_errors": ["Against 9 binding energies of H, O and small molecules on Ru, Rh and Ir, derived from measurements, the mean absolute error was 0.33 eV (29% of the mean size) in rev-vdW-DF2, 0.49 (43%) in r²SCAN+rVV10, 0.33 (29%) in optB88-vdW and 0.29 (25%) in RPBE. In rev-vdW-DF2, all of them were too strong. RPBE's error is mostly that of NH₃ and two alkanes, which it binds too weakly or not at all. In rev-vdW-DF2, 7 differences between them of over 0.2 eV (0.61 on average) were 25% off, and 100% had the right sign. So rev-vdW-DF2 missed our pass mark (0.2 eV and 25%, with differences under 50% off and 85% right in sign). Trends between faces are barely tested. No measured case had a halogen, a precursor or a large ligand, or was on Mo or a compound.", "A random 75 early fragments were searched again, about three times as hard and from another seed. In rev-vdW-DF2 that found a state over 0.1 eV lower (3% of a mean formation energy) in 6 of them, by at most 0.8 eV. The larger ones among them had had about 50 to 65 starts on PET-MAD, where later ones have 112."], "first_starts_that_became_something_else_on_PET-MAD": {"cyclo[C(CCH2)CHC(O)CHCH]* + H*": 21, "[CH2][C][C]1[CH][CH]2[O][CH]2[CH]1*": 3, "[CH2][C][C]1[CH][CH][CH]2[O][CH]12*": 3, "[CH2][C][C]1[C][CH][CH]2[O][CH]12* + H*": 2, "others": 14}, "formation_energy_eV": {"reaction": "7 CH4(g) + H2O(g) → cyclo[C(CCH2)CHCH(O)CHCH]* + 12 H2(g)", "rev-vdW-DF2": 5.6, "r²SCAN+rVV10": 6.27, "optB88-vdW": 5.77, "RPBE": 8.81, "range": "3.21 eV, 49% of their mean size (0.67 eV without RPBE)", "signs": "agree"}, "in_rev-vdW-DF2": {"bonded": "C to 2 Ru (×2); C to 1 Ru (×4); O to 2 Ru", "bonds_to_the_slab_Å": {"C1–Ru(s)": [2.19, 2.48], "C4–Ru(s)": [2.08, 2.2], "C5–Ru(s)": [2.2], "C6–Ru(s)": [2.25], "C8–Ru(s)": [2.15], "O12–Ru(s)": [2.08, 2.12], "C13–Ru(s)": [2.18]}, "own_bonds_Å": {"C1–C4": 1.43, "C4–C5": 1.45, "C5–C6": 1.49, "C6–C8": 1.44, "C8–C10": 1.53, "C10–O12": 1.44, "C5–C13": 1.44, "C10–C13": 1.52}, "bader_charge_e": -1.25, "bader_charges_e": {"C1": -0.19, "C4": -0.27, "C5": -0.08, "C6": -0.13, "C8": -0.13, "C10": 0.49, "O12": -0.97, "C13": -0.15}, "work_function_eV": {"clean": 5.2, "with_it": 4.26}, "d_band_centre_of_the_bonded_atoms_when_clean_eV": -1.38, "largest_move_of_a_slab_atom_Å": 0.19, "wavenumbers_cm-1": "119 166 217 238 322 340 347 363 399 433 489 503 566 603 638 690 713 767 810 852 880 897 913 943 973 987 1032 1073 1155 1202 1243 1254 1266 1302 1361 1421 2562 2870 2924 2995 3014 3070", "poses_and_their_eV_above_it_on_the_structures_mesh": [["C to 2 Ru (×2); C to 1 Ru (×4); O to 2 Ru", 0.0], ["C to 2 Ru (×2); C to 1 Ru (×4); O to 2 Ru", 0.02], ["C to 1 Ru (×4); C to 2 Ru (×2); O to 2 Ru", 0.05], ["C to 1 Ru (×5); C to 2 Ru; O to 1 Ru", 0.25], ["C to 1 Ru (×4); C to 3 Ru; O to 1 Ru; C to 2 Ru", 0.39]], "structure_Å": "C1 0.00 0.00 1.76; H2 -0.77 0.43 2.42; H3 0.98 0.54 1.95; C4 0.11 -1.40 1.49; C5 -0.88 -2.42 1.78; C6 -2.35 -2.31 2.01; H7 -2.80 -1.40 2.43; C8 -2.89 -3.63 2.21; H9 -3.78 -3.81 2.81; C10 -1.73 -4.63 2.29; H11 -1.59 -4.97 3.34; O12 -1.92 -5.83 1.52; C13 -0.53 -3.82 1.83; H14 0.47 -4.11 2.19; Ru(s) -0.73 -0.39 -0.27; Ru(s) 1.50 0.93 0.02; Ru(s) 1.53 -1.81 0.04; Ru(s) -0.72 -3.22 -0.26; Ru(s) -3.38 -3.13 0.18; Ru(s) -0.77 -5.91 -0.26; Ru(s) -3.43 -5.88 0.09"}, "run_times": ["a search for a fragment's poses with the learned potential PET-MAD (70 atoms): 806 s on 16 vCPUs (Intel Xeon).", "relaxations with a learned potential, and not DFT (70 atoms): 23 s on one shared H100.", "rev-vdW-DF2 relaxation of a slab, 6 runs (56 to 70 atoms): 27 to 144 s each on 16 vCPUs (AMD EPYC, Intel Xeon).", "rev-vdW-DF2 single point on a slab, with a search for lower electronic states, 3 runs (56 to 70 atoms): 19 to 738 s each on 16 vCPUs (AMD EPYC, Intel Xeon).", "r²SCAN+rVV10 single point on a slab, with a search for lower electronic states, 2 runs (56 to 70 atoms): 134 to 161 s each on 16 vCPUs (AMD EPYC, Intel Xeon).", "optB88-vdW single point on a slab, with a search for lower electronic states, 2 runs (56 to 70 atoms): 45 to 63 s each on 16 vCPUs (AMD EPYC).", "RPBE single point on a slab, with a search for lower electronic states, 2 runs (56 to 70 atoms): 36 to 65 s each on 16 vCPUs (AMD EPYC, Intel Xeon).", "rev-vdW-DF2 force constants of an adsorbate by finite differences in the DFT code, 3 runs (70 atoms): 272 to 1,362 s each on 16 vCPUs (AMD EPYC, Intel Xeon)."]}